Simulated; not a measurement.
{"material": "amorphous SiO₂/largely crystalline HfO₂ with an oxide layer of 75% Zr and 25% Pb", "family": "dipole layers between amorphous silica and largely crystalline hafnia", "design": {"dopant": "Zr", "codopant": "Pb", "share": 25}, "added_cations_1e14_per_cm2": {"Pb": 1.81, "Zr": 5.44}, "method": "Learned potentials made this structure. NEP89 quenched the two films, and PET-MAD relaxed them, and then, with every mass set to 25 u, melted the middle of the stack at 5000 K, held it at 3200 K for 4.5 ps, cooled it to 1400 K in 9 ps and then to 100 K, and relaxed it. r²SCAN at 500 eV (PAW, Γ point, dipole correction) then relaxed it for up to 12 steps, towards 0.12 eV/Å. Atoms tagged 0 stayed where the potentials put them, and those tagged 2 moved as one body. The undoped stacks' and crystalline oxides' values were calculated beforehand in the DFT code, with the same PAW files. A threshold shift is the vacuum step of a blank, which is the same stack with a layer of HfO₂, less this stack's.", "check_against_measurements": "This method missed its check: for six elements, differences between mean shifts were 0.32 V off, where 0.25 was allowed and predicting no change gives 0.44. That supports a large change's direction, and not its size. The other quantities are unchecked. No measured shift was compared for Pb. No measured shift was compared for Zr.", "limits": "There is no silicon channel, gate metal or fixed charge, and the layer was put at the interface by hand. The potentials have no explicit long-range electrostatics. PET-MAD's energies favour large dipoles more than r²SCAN's do, so it probably exaggerates differences between layers. The slab's free faces can set its gap. The melt's height is fixed by an assumed volume for each oxide, which the added thickness mostly repeats.", "note": "This is one small glass. Its step scatters from glass to glass by 0.6 to 1.2 V, depending on the layer, so only the mean of many is a prediction. A state's shares are as the DFT code divides it among the atoms, and another division would give other shares.", "zero_of_the_shifts": "The blank only adds HfO₂ to HfO₂, which should shift nothing, yet its vacuum step lies 0.26 ± 0.05 V from that of the stack with no layer, for an unknown cause. So the zero of these shifts is unsure by about that much, and those from the blank were mostly more negative than the measured ones. This layer's mean shift is negative from the blank and positive from the stack with no layer, so the calculation doesn't show which way it moves a threshold.", "threshold_shift_of_all_cells_V": {"mean": -0.246, "standard_error": 0.059, "cells": 128, "mean_from_the_stack_with_no_layer": 0.019}, "r2SCAN": {"vacuum_step_hafnia_less_silica_eV": -1.144, "slab_gap_eV": 4.12, "highest_filled_state_shares": {"O": 0.96, "Si": 0.0, "Hf": 0.04, "Zr": 0.0, "Pb": 0.0}, "lowest_empty_state_shares": {"O": 0.39, "Si": 0.01, "Hf": 0.32, "Zr": 0.17, "Pb": 0.12}, "threshold_shift_V": -0.001, "largest_force_left_eV_per_angstrom": 0.072, "dopants": {"Pb": {"effective_coordination_number": 4.13, "oxygen_bond_angstrom": 2.43, "share_of_its_oxygens_on_Si": 0.67, "share_of_its_oxygens_on_Hf": 0.67}, "Zr": {"effective_coordination_number": 4.89, "oxygen_bond_angstrom": 2.05, "share_of_its_oxygens_on_Si": 0.39, "share_of_its_oxygens_on_Hf": 0.61}}, "Si_O_Si_bridges": 39, "oxygens_on_one_Si": 18, "O_O_bonds": 0}, "structure_from_the_learned_potentials": {"cell_angstrom": [10.5, 10.5, 29.0], "elements": "O O O O O O O O O Si O O Si Si O Si Si Si O O O O O O O Si O O O O O Si O O O O O O O O O O Si Si Si O Si O O O Si O O O Si Si O O Si Si Si O Si O Si Si O O Si O Si Si O Hf O O Hf Hf Hf O O Hf Hf O O O O Hf O O O O Hf Hf Hf Hf Hf O O O O Hf Hf O O O Hf O Hf O O O Hf Hf O O Hf O O Hf O Hf O O O Hf Hf O O O O O O Hf O O O O O O O O O O Zr Pb O Zr Pb Zr O O O Zr O O O O O O O O O Zr Zr O", "tags": "0110111011010100010100100010011100100001110011011111110100010000010011112111221212211112112211111122211222221222112122222212122111112212221211111111111111111111111111", "positions_angstrom": [[2.528, 2.356, 7.711], [2.752, 8.231, 10.77], [10.078, 0.493, 10.482], [9.384, 2.866, 5.438], [4.414, 1.382, 12.89], [3.089, 3.668, 12.64], [5.509, 10.388, 14.659], [5.701, 1.542, 8.096], [4.316, 2.172, 10.413], [1.617, 7.499, 9.903], [9.777, 0.232, 5.708], [1.251, 6.072, 10.578], [1.121, 2.605, 8.485], [0.585, 1.574, 11.121], [4.651, 5.591, 5.168], [5.046, 5.304, 8.322], [5.757, 1.38, 6.483], [9.709, 9.581, 9.784], [10.267, 6.33, 7.524], [8.149, 4.341, 12.188], [6.161, 8.542, 7.826], [0.676, 4.146, 8.328], [4.391, 6.779, 12.254], [8.3, 8.687, 6.156], [2.06, 7.514, 8.309], [2.782, 2.344, 6.092], [4.105, 9.31, 12.754], [6.246, 7.569, 5.383], [6.214, 5.723, 7.291], [8.474, 9.129, 10.788], [0.335, 8.476, 9.992], [9.85, 4.63, 17.279], [2.756, 3.814, 5.404], [6.211, 10.37, 6.009], [6.931, 2.368, 10.455], [10.495, 1.789, 7.643], [9.468, 9.701, 8.162], [2.093, 6.323, 5.999], [4.251, 1.66, 5.87], [5.267, 8.777, 10.474], [1.524, 2.055, 9.911], [7.175, 7.128, 10.128], [6.706, 8.83, 6.329], [8.045, 3.649, 6.024], [4.14, 8.244, 11.56], [7.392, 2.249, 13.136], [3.29, 5.213, 5.987], [0.114, 4.579, 13.46], [10.398, 2.956, 11.621], [4.818, 6.631, 9.198], [4.137, 0.052, 13.78], [5.556, 4.036, 9.136], [6.158, 7.663, 15.51], [8.393, 6.882, 15.282], [1.117, 7.121, 7.038], [7.058, 3.195, 11.862], [1.428, 1.684, 5.443], [7.371, 4.934, 5.196], [9.78, 4.975, 8.29], [4.199, 2.659, 11.962], [6.162, 5.963, 5.685], [6.855, 2.518, 6.048], [9.676, 9.382, 6.591], [8.59, 4.231, 7.464], [10.389, 1.69, 6.012], [5.923, 7.828, 9.312], [3.717, 4.89, 7.517], [0.492, 8.458, 6.346], [8.05, 7.665, 11.405], [9.162, 5.125, 9.732], [5.615, 2.461, 9.442], [7.085, 6.994, 14.32], [3.561, 9.17, 23.832], [1.241, 2.823, 13.579], [7.184, 2.672, 19.56], [1.882, 9.624, 18.588], [1.812, 2.769, 23.402], [1.813, 8.018, 23.399], [6.267, 2.76, 16.933], [7.064, 6.729, 23.768], [0.211, 10.49, 20.22], [3.561, 5.354, 22.301], [5.312, 8.017, 23.4], [2.681, 1.155, 17.474], [9.453, 4.642, 15.727], [3.459, 4.958, 17.705], [7.015, 5.298, 20.121], [0.066, 0.104, 22.301], [3.701, 0.534, 20.142], [0.36, 10.307, 15.913], [0.06, 3.92, 23.825], [5.311, 9.484, 22.012], [1.924, 1.04, 19.444], [3.046, 3.069, 16.953], [5.232, 4.957, 19.111], [1.285, 8.34, 19.937], [8.731, 3.554, 14.166], [9.087, 0.47, 18.07], [0.063, 6.73, 23.768], [3.564, 1.48, 23.774], [1.813, 4.233, 22.01], [3.48, 6.932, 16.984], [5.648, 1.353, 19.683], [8.815, 9.488, 22.008], [1.814, 1.507, 21.82], [8.816, 6.759, 21.814], [8.812, 2.767, 23.394], [0.063, 9.172, 23.826], [7.257, 6.669, 17.212], [7.06, 3.918, 23.821], [5.309, 1.505, 21.814], [7.064, 1.478, 23.765], [8.587, 4.114, 19.709], [1.803, 4.987, 19.267], [5.312, 6.756, 21.816], [4.717, 2.969, 15.819], [5.311, 2.768, 23.395], [8.812, 4.237, 22.007], [8.818, 1.508, 21.812], [0.062, 5.353, 22.3], [1.815, 6.755, 21.816], [7.063, 0.102, 22.299], [4.808, 2.955, 18.594], [3.562, 3.921, 23.827], [1.933, 3.143, 15.357], [7.061, 5.354, 22.299], [3.562, 0.103, 22.305], [10.497, 4.958, 20.187], [3.665, 6.003, 15.131], [4.201, 8.922, 16.866], [9.496, 3.262, 18.061], [3.594, 5.131, 20.243], [1.815, 9.482, 22.008], [8.814, 8.02, 23.396], [9.995, 2.062, 14.374], [3.562, 6.728, 23.771], [0.063, 1.479, 23.771], [5.31, 4.235, 22.005], [6.016, 0.79, 17.667], [7.063, 9.17, 23.825], [5.357, 6.732, 18.079], [1.926, 3.005, 18.943], [2.269, 7.002, 18.854], [7.007, 10.425, 20.183], [4.467, 5.312, 13.535], [7.374, 10.471, 13.28], [7.199, 7.812, 12.873], [2.197, 9.855, 16.47], [0.254, 6.595, 14.936], [6.085, 9.591, 16.525], [7.927, 10.16, 15.481], [7.471, 8.559, 17.877], [1.865, 7.847, 16.239], [10.177, 5.098, 11.405], [7.838, 2.521, 15.739], [1.489, 1.181, 12.392], [8.859, 5.7, 18.082], [5.491, 3.716, 12.161], [9.972, 8.036, 19.466], [6.572, 4.664, 17.407], [0.879, 5.103, 17.378], [9.318, 6.844, 11.93], [2.894, 0.153, 14.743], [9.295, 0.9, 16.171], [8.754, 9.647, 19.407], [6.433, 5.523, 14.051]]}, "structure_after_r2SCAN": {"cell_angstrom": [10.5, 10.5, 29.0], "elements": "O O O O O O O O O Si O O Si Si O Si Si Si O O O O O O O Si O O O O O Si O O O O O O O O O O Si Si Si O Si O O O Si O O O Si Si O O Si Si Si O Si O Si Si O O Si O Si Si O Hf O O Hf Hf Hf O O Hf Hf O O O O Hf O O O O Hf Hf Hf Hf Hf O O O O Hf Hf O O O Hf O Hf O O O Hf Hf O O Hf O O Hf O Hf O O O Hf Hf O O O O O O Hf O O O O O O O O O O Zr Pb O Zr Pb Zr O O O Zr O O O O O O O O O Zr Zr O", "tags": "0110111011010100010100100010011100100001110011011111110100010000010011112111221212211112112211111122211222221222112122222212122111112212221211111111111111111111111111", "positions_angstrom": [[2.528, 2.356, 7.711], [2.768, 8.245, 10.794], [9.934, 0.602, 10.464], [9.384, 2.866, 5.438], [4.457, 1.462, 12.623], [3.017, 3.735, 12.568], [5.548, 10.633, 14.479], [5.701, 1.542, 8.096], [4.214, 2.363, 10.278], [1.623, 7.593, 9.894], [9.777, 0.232, 5.708], [1.211, 6.161, 10.518], [1.121, 2.605, 8.485], [0.492, 1.642, 11.09], [4.651, 5.591, 5.168], [5.046, 5.304, 8.322], [5.757, 1.38, 6.483], [9.688, 9.655, 9.776], [10.267, 6.33, 7.524], [8.068, 4.488, 12.048], [6.161, 8.542, 7.826], [0.676, 4.146, 8.328], [4.436, 6.804, 12.286], [8.3, 8.687, 6.156], [2.06, 7.514, 8.309], [2.782, 2.344, 6.092], [4.07, 9.364, 12.756], [6.246, 7.569, 5.383], [6.214, 5.723, 7.291], [8.426, 9.179, 10.709], [0.392, 8.636, 10.022], [9.819, 5.025, 17.127], [2.756, 3.814, 5.404], [6.211, 10.37, 6.009], [6.856, 2.357, 10.475], [10.495, 1.789, 7.643], [9.468, 9.701, 8.162], [2.093, 6.323, 5.999], [4.251, 1.66, 5.87], [5.252, 8.796, 10.473], [1.499, 1.989, 9.891], [7.14, 7.142, 10.129], [6.706, 8.83, 6.329], [8.045, 3.649, 6.024], [4.155, 8.254, 11.591], [7.318, 2.456, 13.123], [3.29, 5.213, 5.987], [0.043, 4.775, 13.346], [10.4, 3.102, 11.496], [4.797, 6.635, 9.188], [4.164, 0.221, 13.616], [5.657, 4.065, 9.094], [6.13, 7.954, 15.471], [8.416, 7.297, 15.242], [1.117, 7.121, 7.038], [6.982, 3.318, 11.798], [1.428, 1.684, 5.443], [7.371, 4.934, 5.196], [9.78, 4.975, 8.29], [4.148, 2.816, 11.839], [6.162, 5.963, 5.685], [6.855, 2.518, 6.048], [9.676, 9.382, 6.591], [8.59, 4.231, 7.464], [10.389, 1.69, 6.012], [5.893, 7.839, 9.311], [3.717, 4.89, 7.517], [0.492, 8.458, 6.346], [7.99, 7.752, 11.38], [9.104, 5.2, 9.688], [5.592, 2.496, 9.407], [7.084, 7.253, 14.309], [3.538, 9.836, 23.6], [1.144, 3.004, 13.458], [6.866, 3.483, 19.488], [1.938, 10.148, 18.434], [1.789, 3.435, 23.169], [1.79, 8.684, 23.167], [6.086, 3.291, 16.584], [7.041, 7.395, 23.536], [0.177, 11.083, 19.991], [3.538, 6.02, 22.069], [5.29, 8.683, 23.168], [2.676, 1.679, 17.264], [9.396, 4.971, 15.592], [3.414, 5.458, 17.551], [7.053, 6.006, 19.876], [0.043, 0.77, 22.068], [3.679, 1.145, 19.932], [0.384, 10.839, 15.863], [0.037, 4.585, 23.593], [5.288, 10.15, 21.78], [1.891, 1.582, 19.212], [2.912, 3.61, 16.773], [5.277, 5.335, 18.968], [1.291, 8.869, 19.752], [8.641, 3.906, 14.054], [8.977, 0.973, 17.932], [0.04, 7.396, 23.536], [3.541, 2.145, 23.542], [1.79, 4.899, 21.778], [3.529, 7.409, 16.835], [5.578, 1.912, 19.429], [8.792, 10.154, 21.776], [1.792, 2.173, 21.588], [8.793, 7.425, 21.582], [8.789, 3.433, 23.162], [0.04, 9.837, 23.593], [7.232, 7.136, 17.181], [7.037, 4.584, 23.589], [5.286, 2.171, 21.582], [7.041, 2.144, 23.533], [8.559, 4.699, 19.565], [1.8, 5.526, 19.091], [5.289, 7.422, 21.584], [4.586, 3.692, 15.392], [5.288, 3.434, 23.163], [8.789, 4.902, 21.774], [8.795, 2.174, 21.58], [0.039, 6.019, 22.067], [1.792, 7.421, 21.584], [7.04, 0.768, 22.067], [4.693, 3.403, 18.213], [3.54, 4.586, 23.595], [1.776, 3.522, 15.218], [7.039, 6.019, 22.067], [3.54, 0.768, 22.073], [10.478, 5.568, 19.984], [3.65, 6.398, 15.038], [4.227, 9.402, 16.772], [9.477, 3.72, 18.014], [3.596, 5.641, 20.035], [1.792, 10.148, 21.776], [8.791, 8.686, 23.164], [9.861, 2.359, 14.245], [3.539, 7.394, 23.539], [0.04, 2.144, 23.539], [5.287, 4.9, 21.773], [5.992, 1.331, 17.4], [7.04, 9.835, 23.593], [5.337, 7.159, 18.005], [1.874, 3.54, 18.715], [2.232, 7.516, 18.658], [6.984, 11.08, 19.961], [4.503, 5.369, 13.682], [7.448, 10.699, 13.105], [7.144, 8.001, 12.825], [2.212, 10.315, 16.317], [0.324, 6.9, 14.854], [6.093, 10.041, 16.404], [7.932, 10.489, 15.333], [7.422, 9.052, 17.799], [1.902, 8.314, 16.063], [10.14, 5.243, 11.337], [7.767, 2.919, 15.645], [1.306, 1.252, 12.412], [8.86, 6.128, 17.912], [5.434, 3.871, 12.067], [9.992, 8.59, 19.254], [6.521, 5.113, 17.201], [0.848, 5.541, 17.162], [9.267, 6.964, 11.923], [2.942, 0.516, 14.574], [9.216, 1.298, 16.017], [8.717, 10.155, 19.262], [6.527, 5.717, 14.097]]}, "run_times": ["melt and quench of 2 cells with the learned potential PET-MAD, 64 runs (166 atoms): 2,293 to 5,320 s each on 4 vCPUs (AMD EPYC, Intel Xeon).", "r²SCAN relaxation, 128 runs (166 atoms): 128 to 1,080 s each on 16 vCPUs (AMD EPYC, Intel Xeon).", "HSE06 single point, 4 runs (166 atoms): 468 to 737 s each on 16 vCPUs (AMD EPYC, Intel Xeon)."]}